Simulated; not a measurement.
{"conductor": "CuAl2 (θ phase)", "space_group": "I4/mcm (140)", "shape": "a free-standing (101) film with both faces ending in Al that, as cut, lies 0.34 Å above the next layer, of Cu", "atoms_in_the_bare_cut's_repeat": "Al8Cu4", "cover_on_the_upper_face": "Cl", "nominal_thickness_nm_at_r²SCAN's_lattice": 0.75, "series": ["The (101) films of CuAl2 (θ phase) with both faces ending in Al that, as cut, lies 0.34 Å above the next layer, of Cu, with Cl on the upper face", "Covers on the 0.75 nm (101) film of CuAl2 (θ phase) with both faces ending in Al that, as cut, lies 0.34 Å above the next layer, of Cu"], "about": "The ballistic conductance counts the channels that are open along the current, with the atoms at rest. It's the most that this perfect periodic structure could pass, with ideal contacts, and isn't a resistivity: a real line conducts far less once it's longer than a mean free path, and roughness can scatter its surface's states most.", "method": "Plane-wave PAW DFT in VASP, in r²SCAN, PBEsol and RPBE, at 450 eV, with the datasets Al, Cl and Cu, about 13 Å of vacuum and no dipole correction. The structure is r²SCAN's, and in PBEsol and RPBE it's scaled evenly to that method's own bulk volume, without being relaxed again. The self-consistent run, which gives the work function, has a Gaussian smearing of 0.06 eV, and k-points that span 60 Å or more. In its fixed potential we took the bands and their slopes at 192 k-points in r²SCAN. Our own script then continued each level linearly across its cell of that mesh, found the chemical potential at 300 K, and averaged the number of open channels over the electrons' energies. The bulk's values are calculated likewise, along the same direction. The nominal thickness is that of a layer that holds the conductor's atoms at the bulk's mean volume for an atom. The adsorption energy is over the bare film and half of a molecule of Cl2, at 0 K and with no zero-point energy, so a negative one binds. 1 fΩ m² is 10⁻¹⁵ Ω m², and one quantum is 77.5 µS.", "structure_found_by": "It's a flat cut through the crystal. It keeps r²SCAN's bulk lattice along its plane, in the shortest repeat. PBEsol relaxed all its atoms, both as cut and from a shaken start with no symmetry. The shaken one ended no lower, to within 5 meV, so r²SCAN then relaxed the other. Longer repeats and other packings weren't searched, so it needn't be the lowest form, and a real film might reconstruct or break up. One Cl atom in each repeat was then set on the upper face at 6 places in turn, and the whole film was shaken and relaxed in PBEsol. Those ended up to 0.00 eV apart, and r²SCAN relaxed the lowest, in any symmetry that it nearly had and that cost it no energy. Other coverages, other orders and starts beneath the face weren't tried. The cover has one atom in each repeat of the bare film, or 4.3 per nm². It's perfectly ordered, so it changes the bands but scatters nothing. Its atoms lie 4.9 Å apart, in rows that are 4.7 Å apart and run at 0° to [1-1-1] and 52° to [010]. r²SCAN's relaxation has 0.1 eV of smearing, and k-points that span 40 Å or more. With those it also tried a start with parallel moments and one with mixed signs. No moment of 0.1 μB stayed that lowers the cell by 3 meV, so the final runs start with no spin.", "tests": "Our sums gave free electrons' exact conductance within 1% in one, two and three dimensions, but they can miscount at a node or a small gap, usually upwards, unless the mesh there is very fine. Several metals' bulk conductances are within about 1% of those that a second code, our DFT code, gave by another method, and CoSi's and CuAl2's within 3%. A finer mesh moved most tested bulks' by at most about 1%. In seven films, of Cu, Ru, Mo, NiAl, MoP, CoSi and NbAs, a cutoff of 600 eV, 5 Å more vacuum, denser k-points or a finer mesh for the bands moved r²SCAN's conductance by at most 1.1%, its excess energy by 0.4% and its work function by 0.03 eV (0.7%). ", "lab_check": "The conductance hasn't been checked against measurements. The work functions missed our check, on 24 clean faces of ten elements, in films of 1.5 nm or more, against Derry, Kern and Worth's recommended values (as arXiv:1902.07811 quotes them). On average r²SCAN's were 0.28 eV (5.9%) off, PBEsol's 0.20 eV (4.2%) and RPBE's 0.41 eV (8.7%), mostly too low, where our mark was 5%. Their changes between faces were 38 to 43% off, against a mark of 35%, though about 89% had the right sign.", "results": {"r²SCAN": {"ballistic_conductance_along": {"[1-1-1]": {"in_quanta_of_2e2_over_h_per_nm_of_width": 5.48, "per_area_of_the_cross_section_per_fOhm_m2": 0.567, "the_bulk's_per_fOhm_m2": 0.955, "over_the_bulk's": 0.593, "over_the_bare_film's": 0.879, "quanta_with_the_chemical_potential_shifted_by_eV": {"-0.2": 4.43, "-0.1": 4.72, "+0.1": 5.12, "+0.2": 4.12}, "conductivity_over_the_bulk's_if_all_states_had_one_lifetime": 0.287}, "[010]": {"in_quanta_of_2e2_over_h_per_nm_of_width": 6.36, "per_area_of_the_cross_section_per_fOhm_m2": 0.658, "the_bulk's_per_fOhm_m2": 0.928, "over_the_bulk's": 0.709, "over_the_bare_film's": 0.98, "quanta_with_the_chemical_potential_shifted_by_eV": {"-0.2": 5.43, "-0.1": 5.62, "+0.1": 6.28, "+0.2": 5.61}, "conductivity_over_the_bulk's_if_all_states_had_one_lifetime": 0.364}}, "density_of_states_at_the_chemical_potential_per_eV_and_atom_of_the_conductor": 0.467, "the_bulk's_density_of_states": 0.309, "mean_of_the_two_faces'_work_functions_eV": 4.65, "adsorption_energy_eV_per_atom": -2.49}, "PBEsol": {"lengths_scaled_by": 1.0025, "ballistic_conductance_along": {"[1-1-1]": {"in_quanta_of_2e2_over_h_per_nm_of_width": 5.64, "per_area_of_the_cross_section_per_fOhm_m2": 0.582, "the_bulk's_per_fOhm_m2": 0.983, "over_the_bulk's": 0.592, "over_the_bare_film's": 0.873, "quanta_with_the_chemical_potential_shifted_by_eV": {"-0.2": 4.71, "-0.1": 4.99, "+0.1": 5.28, "+0.2": 4.33}, "conductivity_over_the_bulk's_if_all_states_had_one_lifetime": 0.297}, "[010]": {"in_quanta_of_2e2_over_h_per_nm_of_width": 6.47, "per_area_of_the_cross_section_per_fOhm_m2": 0.668, "the_bulk's_per_fOhm_m2": 0.954, "over_the_bulk's": 0.699, "over_the_bare_film's": 0.97, "quanta_with_the_chemical_potential_shifted_by_eV": {"-0.2": 5.66, "-0.1": 5.78, "+0.1": 6.47, "+0.2": 5.72}, "conductivity_over_the_bulk's_if_all_states_had_one_lifetime": 0.364}}, "density_of_states_at_the_chemical_potential_per_eV_and_atom_of_the_conductor": 0.479, "the_bulk's_density_of_states": 0.327, "mean_of_the_two_faces'_work_functions_eV": 4.61, "adsorption_energy_eV_per_atom": -2.33}, "RPBE": {"lengths_scaled_by": 1.0202, "ballistic_conductance_along": {"[1-1-1]": {"in_quanta_of_2e2_over_h_per_nm_of_width": 5.44, "per_area_of_the_cross_section_per_fOhm_m2": 0.552, "the_bulk's_per_fOhm_m2": 0.971, "over_the_bulk's": 0.568, "over_the_bare_film's": 0.867, "quanta_with_the_chemical_potential_shifted_by_eV": {"-0.2": 4.77, "-0.1": 5.05, "+0.1": 5.28, "+0.2": 4.37}, "conductivity_over_the_bulk's_if_all_states_had_one_lifetime": 0.296}, "[010]": {"in_quanta_of_2e2_over_h_per_nm_of_width": 6.31, "per_area_of_the_cross_section_per_fOhm_m2": 0.64, "the_bulk's_per_fOhm_m2": 0.943, "over_the_bulk's": 0.678, "over_the_bare_film's": 0.964, "quanta_with_the_chemical_potential_shifted_by_eV": {"-0.2": 5.69, "-0.1": 5.79, "+0.1": 6.4, "+0.2": 5.73}, "conductivity_over_the_bulk's_if_all_states_had_one_lifetime": 0.361}}, "density_of_states_at_the_chemical_potential_per_eV_and_atom_of_the_conductor": 0.465, "the_bulk's_density_of_states": 0.335, "mean_of_the_two_faces'_work_functions_eV": 4.54, "adsorption_energy_eV_per_atom": -2.09}}, "agreement_on_the_conductance_per_area": {"[1-1-1]": {"range_across_methods_as_percent_of_their_mean": 5, "it_is": "below the bulk's in every method"}, "[010]": {"range_across_methods_as_percent_of_their_mean": 4, "it_is": "below the bulk's in every method"}}, "inside_the_film": {"about": "In r²SCAN. The shares of the conductance along [1-1-1] weigh each state by its projections on the atoms' spheres, which favour d orbitals.", "layers": 12, "spacings_of_the_top_layers_in_the_bulk_and_here_A": [[0.34, 0.163], [0.34, 0.5], [1.192, 1.082]], "the_cover": {"atoms_per_nm2": 4.3, "height_over_the_conductor's_highest_atom_A": 1.81, "bonds_within_1.25_times_its_shortest_A": {"Al": [2.19], "Cu": [2.48]}, "percent_of_the_conductance": 3.5}, "percent_of_the_conductance_by_layer_from_the_top": [["Al", 4.8], ["Cu", 12.8], ["Al", 4.8], ["Al", 5.2], ["Cu", 12.3], ["Al", 5.9], ["Al", 4.5], ["Cu", 14.7], ["Al", 5.1], ["Al", 4.8], ["Cu", 14.2], ["Al", 7.5]]}, "structure_in_r²SCAN": {"repeat_A": [[4.8699, 0.0, 0.0], [1.1798, 4.7248, 0.0]], "currents'_directions": {"[1-1-1]": [1.0, 0.0, 0.0], "[010]": [0.616, -0.788, 0.0]}, "atoms_A": [["Al", 1.711, 3.351, 7.459], ["Cu", 4.122, 3.191, 7.741], ["Al", 2.931, 0.976, 8.11], ["Al", 0.557, 1.609, 9.259], ["Cu", 0.527, 4.154, 9.612], ["Al", 2.965, 3.509, 9.967], ["Al", 2.958, 1.075, 11.082], ["Cu", 1.725, 5.108, 11.498], ["Al", 0.56, 2.862, 11.798], ["Al", 3.062, 3.424, 12.88], ["Cu", 1.822, 1.294, 13.38], ["Al", -0.799, 0.496, 13.543], ["Cl", 1.569, 5.573, 15.354]]}, "run_times": ["r²SCAN relaxation of a bulk crystal, in VASP, 2 runs (6 atoms): 89 to 274 s each on 16 vCPUs (AMD EPYC).", "r²SCAN bands of a bulk crystal, in VASP (6 atoms): 454 s on 32 vCPUs (AMD EPYC).", "PBEsol relaxation of a bulk crystal, in VASP, 2 runs (6 atoms): 40 to 126 s each on 16 vCPUs (AMD EPYC).", "PBEsol bands of a bulk crystal, in VASP (6 atoms): 163 s on 32 vCPUs (AMD EPYC).", "RPBE relaxation of a bulk crystal, in VASP, 2 runs (6 atoms): 39 to 134 s each on 16 vCPUs (AMD EPYC).", "RPBE bands of a bulk crystal, in VASP (6 atoms): 176 s on 32 vCPUs (Intel Xeon).", "PBEsol relaxation of a film, in VASP, 9 runs (12 to 13 atoms): 113 to 1,251 s each on 16 vCPUs (AMD EPYC, Intel Xeon).", "r²SCAN relaxation of a film, in VASP, 2 runs (12 to 13 atoms): 1,890 to 2,011 s each on 16 vCPUs (AMD EPYC).", "r²SCAN single point of a film, in VASP, 5 runs (12 to 13 atoms): 504 to 1,755 s each on 16 vCPUs (AMD EPYC).", "r²SCAN bands of a film, in VASP, 2 runs (12 to 13 atoms): 2,214 to 2,394 s each on 16 vCPUs (AMD EPYC).", "r²SCAN single point of a bulk crystal, in VASP (6 atoms): 429 s on 16 vCPUs (Intel Xeon).", "PBEsol bands of a film, in VASP, 2 runs (12 to 13 atoms): 903 to 1,012 s each on 16 vCPUs (AMD EPYC).", "PBEsol single point of a bulk crystal, in VASP (6 atoms): 196 s on 16 vCPUs (AMD EPYC).", "RPBE bands of a film, in VASP, 2 runs (12 to 13 atoms): 733 to 1,034 s each on 16 vCPUs (AMD EPYC).", "RPBE single point of a bulk crystal, in VASP (6 atoms): 186 s on 16 vCPUs (AMD EPYC).", "PBEsol relaxation of a film, in VASP, which ended unfinished, 4 runs (13 atoms): 1,454 to 2,790 s each on 16 vCPUs (AMD EPYC, Intel Xeon).", "r²SCAN relaxation of a molecule, in VASP, 2 runs (2 atoms): 20 to 36 s each on 16 vCPUs (Intel Xeon).", "r²SCAN single point of a molecule, in VASP (2 atoms): 18 s on 16 vCPUs (AMD EPYC).", "PBEsol single point of a film, in VASP (12 atoms): 275 s on 16 vCPUs (AMD EPYC).", "PBEsol relaxation of a molecule, in VASP, 2 runs (2 atoms): 10 to 11 s each on 16 vCPUs (Intel Xeon).", "PBEsol single point of a molecule, in VASP (2 atoms): 6 s on 16 vCPUs (Intel Xeon).", "RPBE single point of a film, in VASP (12 atoms): 289 s on 16 vCPUs (Intel Xeon).", "RPBE relaxation of a molecule, in VASP, 2 runs (2 atoms): 8 to 14 s each on 16 vCPUs (AMD EPYC).", "RPBE single point of a molecule, in VASP (2 atoms): 9 s on 16 vCPUs (AMD EPYC)."]}